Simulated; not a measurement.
{"formula": "Ba2FeUO6", "space_group": "Fm-3m", "property": "infrared spectrum", "method": {"name": "r²SCAN+U (U = 2.5 eV on Fe and 1 eV on uranium), from the harmonic vibrations at Γ and the Born charges, with those charges from Berry phases, and with the electronic permittivity in HSE06", "program": "dft", "known_error": "In our tests of r²SCAN on 200 measured infrared and Raman lines of 41 crystals, half of the frequencies were within 1.6% and nine in ten within 7%, soft ones worst, but no intensity was compared with a measurement; none of those tests was on a magnet."}, "notes": ["In our tests HSE06's electronic permittivity was 5% below the measured one in MnO, and 7 to 25% below PBEsol+U's in four oxides.", "By symmetry, the optical modes are A1g + Eg + 2T2g, seen in Raman spectra alone; 4T1u, seen in infrared spectra alone; and T1g + T2u, seen in neither.", "Only a few kinds of bond are examined in naming a mode's motion, so it may also stretch others.", "The lines are at their harmonic, transverse frequencies. Stability away from Γ wasn't calculated. Intensities are areas, averaged over directions and for a mole of the formula as it's written. A relative one has the largest as 100, and is null where symmetry forbids the line. Only the main shares of the kinetic energy are given.", "The values leave out spin–orbit coupling.", "The remaining notes are on the crystal's structure and ground state.", "The ground state's moments on uranium are the spins alone, without the orbital moments that spin–orbit coupling brings. The real moments on uranium, and their order, may be quite different, or they may vanish.", "In our tests on oxides, the gap in r²SCAN with a U missed measured ones by 0.5 eV on average, and was about as often too wide as too narrow.", "With spin–orbit coupling a gap in r²SCAN+U is usually too narrow, so it needn't be nearer the real one than the gap without.", "r²SCAN+U can choose the wrong magnetic order, or give one to a crystal that really has none."], "values": {"infrared_active_lines": 4, "strongest_line_cm-1": 498, "its_intensity_km_per_mol": 4587, "total_intensity_km_per_mol": 11371, "highest_polar_longitudinal_frequency_cm-1": 669, "lines": [{"frequency_cm-1": 57, "symmetry": "T1g", "relative_intensity": null, "raman_active": false, "kinetic_energy": "O 100%"}, {"frequency_cm-1": 104, "symmetry": "T2g", "relative_intensity": null, "raman_active": true, "kinetic_energy": "Ba 99%"}, {"frequency_cm-1": 110, "symmetry": "T1u", "relative_intensity": 18, "raman_active": false, "kinetic_energy": "Ba 58%, U 24%"}, {"frequency_cm-1": 239, "symmetry": "T2u", "relative_intensity": null, "raman_active": false, "kinetic_energy": "O 100%"}, {"frequency_cm-1": 245, "symmetry": "T1u", "relative_intensity": 53, "raman_active": false, "kinetic_energy": "O 62%, U 34%"}, {"frequency_cm-1": 254, "symmetry": "T1u", "relative_intensity": 77, "raman_active": false, "kinetic_energy": "Fe 83%", "motion": "stretches Fe–O"}, {"frequency_cm-1": 355, "symmetry": "T2g", "relative_intensity": null, "raman_active": true, "kinetic_energy": "O 99%"}, {"frequency_cm-1": 379, "symmetry": "Eg", "relative_intensity": null, "raman_active": true, "kinetic_energy": "O 100%", "motion": "stretches U–O and Fe–O"}, {"frequency_cm-1": 498, "symmetry": "T1u", "relative_intensity": 100, "raman_active": false, "kinetic_energy": "O 95%", "motion": "stretches U–O and Fe–O"}, {"frequency_cm-1": 740, "symmetry": "A1g", "relative_intensity": null, "raman_active": true, "kinetic_energy": "O 100%", "motion": "stretches U–O and Fe–O"}]}, "structure": {"cell": {"a": 8.382}, "sites": [["Ba", "8c", 0.25, 0.25, 0.25], ["Fe", "4a", 0, 0, 0], ["U", "4b", 0.5, 0.5, 0.5], ["O", "24e", 0.2438, 0, 0]], "relaxed_in": "r²SCAN+U (U = 2.5 eV on Fe and 1 eV on uranium)", "starting_structure": "a measured one from the Crystallography Open Database"}, "ground_state": {"method": "r²SCAN+U", "program": "dft", "energy_above_hull_meV_per_atom": 0, "magnetic_order": "ferromagnetic"}, "notes_on_the_results": {"notes": ["The Born charges, as means over directions and each element's atoms, are 2.75 for Ba, 4.64 for Fe, 5.73 for U and −2.65 for O. A line's dipole needn't follow from the mean Born charges, since their principal values run from −4.48 to −1.73 for O. A flat surface's strongest phonon polariton, at which the permittivity is −1, lies at 635 cm⁻¹."]}, "run_times": {"this_property": ["r²SCAN+U finite-difference Γ-point phonons with their ground state (10 atoms, 5×5×5 k-mesh, spin-polarised): 69 s on 16 vCPUs (AMD EPYC).", "r²SCAN+U single point with Berry-phase polarisation, 7 runs (10 atoms, 5×5×5 k-mesh, spin-polarised): 27 to 80 s each on 4 vCPUs (AMD EPYC), summing to 5.7 min.", "HSE06 single point (10 atoms, 3×3×3 k-mesh, spin-polarised): 33 s on 16 vCPUs (AMD EPYC).", "HSE06 DFPT permittivity and Born charges with their ground state (10 atoms, 3×3×3 k-mesh, spin-polarised): 91 s on 16 vCPUs (AMD EPYC).", "Together these used 74 vCPU-minutes."]}}